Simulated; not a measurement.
{"formula": "Cs2Cu2CdBr6", "space_group": "C2/m", "property": "relaxed structure and formation energy", "method": {"name": "r²SCAN+rVV10", "program": "dft"}, "notes": ["A learned potential took the relaxation's first steps, and DFT finished it. No distortion of lower symmetry was looked for, except any that an order of spins or orbitals brings, so the crystal may be unstable against one.", "The hull is built from a list of measured and predicted phases of these elements, in the same method. Most of those were relaxed by a learned potential and then loosely by DFT, which in a few left the potential's cell as it was.", "In our tests the cohesive energies of 22 transition metals missed by 0.4 eV per atom on average, and a compound carries its elements' errors in proportion.", "A label such as Br1 counts that element's sites, in the structure's order.", "The formation energy is relative to bcc Cs, fcc Cu, hcp Cd and solid Br₂.", "Our list of phases has no other structure of this formula, so none was compared.", "r²SCAN binds monovalent Cu in halides too weakly against divalent Cu and the metal, by 0.3 to 0.5 eV for each Cu atom in our tests against measurement. So it makes the real CuCl, CuBr and CuI unstable, and halides with less Cu too stable.", "r²SCAN+rVV10 puts Cu's and Ag's filled d levels too high, so such a compound's gap is typically 1 to 2 eV too narrow, and can close."], "structure": {"cell": {"a": 13.542, "b": 7.736, "c": 7.78, "beta": 122.5}, "sites": [["Cs", "4i", 0.2425, 0, 0.7329], ["Cu", "4i", 0.4379, 0, 0.3012], ["Cd", "2a", 0, 0, 0], ["Br", "4i", 0.2446, 0, 0.2264], ["Br", "8j", 0.022, 0.2423, 0.2776]], "relaxed_in": "r²SCAN+rVV10", "before_relaxation": {"source": "a calculated one from the Alexandria database", "space_group": "C2/m", "cell": {"a": 13.779, "b": 7.83, "c": 8.035, "beta": 120.86}, "sites": [["Cs", "4i", 0.2347, 0, 0.7205], ["Cu", "4i", 0.4386, 0, 0.2935], ["Cd", "2a", 0, 0, 0], ["Br", "4i", 0.2441, 0, 0.2041], ["Br", "8j", 0.0266, 0.2432, 0.2786]]}}, "values": {"formation_energy_eV_per_atom": -1.154, "energy_above_hull_meV_per_atom": 36, "cohesive_energy_eV_per_atom": 2.98, "band_gap_eV": 0.74, "gap_is_direct": true, "least_direct_gap_eV": 0.74, "density_g_per_cm3": 4.76, "volume_Å3_per_atom": 31.25, "magnetic_order": "none", "dimensions_of_bonding": 3, "is_polar": false, "nearest_neighbours_Å": {"Cu–Br": 2.35, "Cd–Br": 2.75, "Cs–Br": 3.69}, "neighbours": {"Cs": "10 Br at 3.69 to 4.00 Å and 1 Cu at 3.74 Å [2 more Br at 4.36 Å]", "Cu": "3 Br (2 at 2.35 and 1 at 2.36 Å) and 1 Cu at 2.61 Å [CuBr₃, with angles of 116 and 120°]", "Cd": "6 Br (4 at 2.75 and 2 at 2.79 Å) [CdBr₆ octahedron, angles 85 to 95°]", "Br1": "1 Cu at 2.36 Å, 1 Cd at 2.79 Å (Cu–Br–Cd 160°) and 4 Cs (1 at 3.82, 2 at 3.88 and 1 at 3.96 Å)", "Br2": "1 Cu at 2.35 Å, 1 Cd at 2.75 Å (Cu–Br–Cd 142°) and 3 Cs (1 at 3.69, 1 at 3.80 and 1 at 4.00 Å)"}, "lowest_mixture_of_other_formulas": [{"formula": "CsCdBr3", "space_group": "P6_3/mmc", "share_of_atoms": 0.455, "formation_energy_eV_per_atom": -1.498, "structure_is_from": "the Materials Project"}, {"formula": "CsCu2Br4", "space_group": "I4/m", "share_of_atoms": 0.364, "formation_energy_eV_per_atom": -0.904, "structure_is_from": "Alexandria"}, {"formula": "Cs3Cu2Br5", "space_group": "Pnma", "share_of_atoms": 0.13, "formation_energy_eV_per_atom": -1.389, "structure_is_from": "the Materials Project"}, {"formula": "Cu", "share_of_atoms": 0.052}], "energy_above_that_mixture_meV_per_atom": 36}, "notes_on_the_results": {"notes": ["Through its 3 Br, Cu shares corners with 3 Cd. Through its 6 Br, Cd shares corners with 6 Cu. That count leaves out Cs.", "No lower state came from starting with parallel or opposed spins.", "The band gap is direct, at Γ."], "on_the_method": {"known_error": "On compounds with a large volume per atom in our tests, it missed measured formation enthalpies by 0.06 eV per atom and volumes by 1.7% on average. Its competing phases and elements may have used any of our builds. Put on one zero, their energies agreed within 0.13 meV per atom in nine of ten, but about one magnetic run in fifty ended in another state."}}, "run_times": {"relaxation_and_ground_state": ["The learned potential PET-MAD, first guess at the structure, which DFT may not use (11 atoms): 13 s on 4 vCPUs (Intel Xeon).", "r²SCAN+rVV10 single point, 2 runs (11 atoms): 19 s (48 k-points, light settings) and 21 s (3×3×3 k-mesh, spin-polarised) on 4 vCPUs (Intel Xeon).", "r²SCAN+rVV10 single point, 3 runs (11 atoms): from 7 s (120 k-points) to 10 s (128 k-points) on 16 vCPUs (Intel Xeon), summing to 26 s.", "r²SCAN+rVV10 relaxation (11 atoms, 48 k-points, 6 steps): 13 s on 16 vCPUs (Intel Xeon).", "r²SCAN+rVV10 single point with band energies, 2 runs (11 atoms, 72 k-points): 7 s (bands at 15 k-points) and 19 s (bands at 116 k-points) on 16 vCPUs (Intel Xeon).", "Together these used 21 vCPU-minutes."]}}